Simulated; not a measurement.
{"formula": "GaBO3", "space_group": "R-3c", "property": "relaxed structure and ground state", "method": {"name": "revPBE", "program": "dft", "in_general": "The crystal is relaxed with density functional theory in a plane-wave PAW code, using revPBE, a GGA functional, with spin. DFT starts from a learned potential's guess (PET-MAD or PET-OMat) where that lies near the starting structure, and from the starting structure too where the guess goes far. A few collinear magnetic orders are tried wherever a moment survives, and the relaxation keeps the starting symmetry unless such an order lowers it. All this is at 0 K, for perfectly ordered crystals, without zero-point energy, spin–orbit coupling, a Hubbard U or long-range dispersion forces."}, "values": {"volume_Å3_per_atom": 9.1, "density_g_per_cm3": 4.69, "formation_energy_eV_per_atom": -1.937, "band_gap_eV": 3.62, "least_direct_gap_eV": 3.62, "magnetic_order": "none"}, "structure": {"cell": {"a": 4.651, "c": 14.575}, "sites": [["Ga", "6b", 0, 0, 0], ["B", "6a", 0, 0, 0.25], ["O", "18e", 0.2989, 0, 0.25]], "relaxed_in": "revPBE", "starting_structure": "a measured one from the Crystallography Open Database", "before_relaxation": {"space_group": "R-3c", "cell": {"a": 4.566, "c": 14.176}, "sites": [["Ga", "6b", 0, 0, 0], ["B", "6a", 0, 0, 0.25], ["O", "18e", 0.302, 0, 0.25]]}}, "measured": ["Measured at 100 K: a = 4.566 Å and c = 14.176 Å (Wang et al., Crystals, 2015; COD 1520321). The relaxed volume is 6.7% larger. In the measured cell, the relaxed fractional coordinates put every atom within 0.02 Å of its measured place."], "notes_on_the_results": {"notes": ["Relaxed GaBO₃: space group R-3c, 10 atoms in the primitive cell, 9.10 Å³ per atom, 4.69 g/cm³", "Neighbours: Ga has 6 O at 2.04 Å [GaO₆ octahedron]. B has 3 O at 1.39 Å. O has 1 B at 1.39 Å and 2 Ga at 2.04 Å. The shortest Ga–Ga distance is 3.62 Å.", "Formation energy: −1.937 eV per atom, from α-Ga (space group Cmce), α-rhombohedral B (space group R-3m) and O₂ molecules.", "Magnetism: no moments survive from a start with parallel spins.", "Band gap (revPBE): 3.62 eV, direct, at Γ."]}, "run_times": {"this_calculation": ["revPBE single point, 2 runs (10 atoms): 8 s (100 k-points, spin-polarised) and 10 s (448 k-points) on 4 vCPUs (Intel Xeon).", "revPBE relaxation (10 atoms, 100 k-points, 6 steps): 9 s on 4 vCPUs (Intel Xeon).", "revPBE single point with band energies, 2 runs (10 atoms, 100 k-points): 9 s (bands at 14 k-points) and 10 s (bands at 90 k-points) on 4 vCPUs (Intel Xeon).", "Together these used 3.1 vCPU-minutes."]}}